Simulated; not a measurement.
{"formula": "Fe4Ga", "space_group": "I4/m", "property": "phonon spectrum", "method": {"name": "harmonic phonons by finite displacements in r²SCAN", "program": "Our DFT code for the forces and phonopy 4.13 for the interpolation, with our own scripts for the force constants and sums", "known_error": "In our tests of r²SCAN, 11 of 136 crystals with a measured structure had an imaginary mode, and in 7 crystals whose lowest mode was at 20i to 73i cm⁻¹, VASP's lay within 9 cm⁻¹ of it."}, "notes": ["The electrons are smeared by 0.15 eV, which weakens any anomaly that comes from the Fermi surface.", "The zone's boundary is listed only where a wave doubles the cell.", "The k-points can move a metal's low modes far: in our tests a denser mesh raised one by half in one metal, and made a large imaginary one real in another.", "A negative frequency is an imaginary one.", "Wavevectors q are in the reciprocal axes of the conventional cell. After ≡ comes the shortest equivalent one.", "The remaining notes are on the crystal's structure and ground state.", "r²SCAN puts the magnetic metals Cr, Fe and Co too low in energy beside many of their compounds, so one that has been made can seem unstable, most of all where that element is among its competing phases.", "r²SCAN can give a metal moments that are too large, or that the real one lacks, and can choose the wrong order."], "caution": "Some of these results are doubtful; see the notes after them.", "structure": {"cell": {"a": 5.58, "c": 3.917}, "sites": [["Fe", "8h", 0.2018, 0.4008, 0], ["Ga", "2a", 0, 0, 0]], "relaxed_in": "r²SCAN", "starting_structure": "a calculated one from the Alexandria database"}, "values": {"has_imaginary_modes": true, "most_imaginary_frequency_cm-1": -58, "most_imaginary_at": "q = (2/3, 1/3, 0)", "highest_frequency_cm-1": 309, "optical_frequencies_at_gamma_cm-1": [176, 177, 177, 194, 207, 225, 225, 228, 268, 275, 277, 277], "frequencies_at_zone_boundary_cm-1": {"q = (1/2, 1/2, 0)": [57, 59, 123, 134, 149, 167, 205, 208, 223, 228, 243, 254, 257, 259, 309], "q = (1/2, 0, 1/2)": [86, 112, 117, 150, 153, 163, 188, 194, 214, 238, 241, 248, 270, 277, 301], "q = (0, 0, 1) ≡ (1, 0, 0)": [134, 144, 144, 157, 176, 176, 176, 178, 178, 194, 256, 262, 272, 272, 290]}, "dispersion_cm-1": {"(ζ, 0, 0)": {"ζ = 0": [0, 0, 0, 176, 177, 177, 194, 207, 225, 225, 228, 268, 275, 277, 277], "ζ = 1/4*": [35, 43, 76, 127, 173, 189, 195, 210, 215, 228, 248, 251, 274, 277, 283], "ζ = 1/2*": [67, 76, 89, 148, 170, 180, 194, 195, 210, 226, 238, 268, 269, 278, 284], "ζ = 3/4*": [82, 114, 134, 168, 172, 174, 181, 184, 212, 219, 226, 255, 276, 285, 285], "ζ = 1": [134, 144, 144, 157, 176, 176, 176, 178, 178, 194, 256, 262, 272, 272, 290]}, "(ζ, ζ, 0)": {"ζ = 0": [0, 0, 0, 176, 177, 177, 194, 207, 225, 225, 228, 268, 275, 277, 277], "ζ = 1/8*": [5, 30, 58, 156, 158, 189, 199, 211, 216, 229, 240, 259, 269, 280, 283], "ζ = 1/4*": [13, 63, 115, 128, 141, 181, 192, 210, 225, 236, 248, 250, 263, 275, 293], "ζ = 3/8*": [30, 92, 96, 140, 157, 166, 183, 209, 227, 241, 241, 257, 257, 262, 304], "ζ = 1/2": [57, 59, 123, 134, 149, 167, 205, 208, 223, 228, 243, 254, 257, 259, 309]}, "(0, 0, ζ)": {"ζ = 0": [0, 0, 0, 176, 177, 177, 194, 207, 225, 225, 228, 268, 275, 277, 277], "ζ = 1/4*": [62, 62, 111, 169, 171, 171, 186, 190, 221, 221, 225, 273, 273, 284, 284], "ζ = 1/2*": [113, 113, 156, 159, 159, 165, 167, 201, 201, 208, 209, 274, 278, 289, 289], "ζ = 3/4*": [142, 142, 142, 151, 159, 159, 174, 192, 192, 197, 266, 269, 277, 279, 279], "ζ = 1": [134, 144, 144, 157, 176, 176, 176, 178, 178, 194, 256, 262, 272, 272, 290]}}, "density_of_states": {"bin_width_cm-1": 20, "percent_of_modes": [0, 1, 1, 2, 4, 5, 6, 9, 10, 12, 10, 7, 8, 13, 10, 0], "percent_imaginary": 0.7}, "mean_frequency_cm-1": null, "zero_point_energy_meV_per_atom": null, "vibrational_entropy_J_per_K_mol_atoms": null, "isochoric_heat_capacity_J_per_K_mol_atoms": null}, "ground_state": {"method": "r²SCAN", "program": "our DFT code", "energy_above_hull_meV_per_atom": 69, "magnetic_order": "ferromagnetic"}, "notes_on_the_results": {"notes": ["The force constants are from frozen waves at 8 distinct wavevectors, on a superlattice that is at least 11 Å across. One more wave was calculated, where the interpolation was imaginary.", "The imaginary modes weren't calculated again with more k-points, although too few can make one where the bands are steep.", "There are imaginary modes at 1 of the 9 wavevectors that were calculated. The lowest calculated mode is 58i cm⁻¹ at q = (2/3, 1/3, 0). It has 84% of its kinetic energy on Fe and 16% on Ga, and moves the atoms mostly perpendicular to c. Fe moves furthest. So in r²SCAN the crystal would distort at 0 K, but that functional can invent such a mode in a magnetic metal. In our test it gave a stable ferromagnet (hcp Co) a mode of about 250i cm⁻¹ in two codes, where PBEsol has a real one at 266 cm⁻¹.", "The sums over the modes don't count as values, since they need every mode to be real. With every imaginary mode, which is 0.7% of all, taken as a real one of the same size, the sums over the zone give a mean frequency of 195 cm⁻¹, a zero-point energy of 36.3 meV per atom, and at 298 K an entropy of 29.5 and a heat capacity of 23.0 J/(K·mol of atoms).", "The forces are those of its calculated ferromagnetic order at 0 K.", "The dispersion's lines are in the reciprocal axes of the conventional cell, and run from Γ up to the wave that doubles the primitive cell. A point with * is interpolated, which is least sure for the lowest branches, and can make a real mode imaginary. Here the interpolation may well make the lowest modes too soft.", "The remaining notes are on the crystal's structure and ground state.", "Learned potentials relaxed some other structures of this formula and put them higher, and DFT didn't calculate them, so one may still be lower."]}, "run_times": {"this_property": ["Our DFT code, r²SCAN single point, 49 runs (spin-polarised): from 41 s (10 atoms, 900 k-points) to 22 min (30 atoms, 300 k-points) on 16 vCPUs, summing to 4.7 h.", "phonopy, phonon spectrum and thermal properties from given force constants (5 atoms): 2 s on 4 vCPUs (AMD EPYC).", "phonopy, phonon density of states from given force constants (5 atoms): 2 s on 4 vCPUs (AMD EPYC).", "phonopy, phonon dispersion from given force constants (5 atoms): 2 s on 4 vCPUs (AMD EPYC).", "Together these used 76 vCPU-hours."]}}